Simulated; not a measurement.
{"formula": "La5ZnSi2", "space_group": "I4/mcm", "property": "Bader charges", "method": {"name": "r²SCAN, with Bader's analysis of the density", "program": "our DFT code", "known_error": "In our tests on over 100 crystals, our DFT code's and VASP's mean charges of an element differed by 0.01 e in the median, and by about 0.3 e at most, in perchlorates, where our DFT code's match a calculation with all the electrons."}, "notes": ["Sites are numbered by element in the order of the structure's list, and are given only where an element's atoms differ by 0.05 e or more.", "A Bader charge is not an oxidation state: in a salt it's usually smaller, and in an alloy it also counts how the atoms share the space.", "Our own script averages the atoms' charges, and gives any maximum of the density on a bond between two like atoms of a non-metal or metalloid to those atoms."], "caution": "Some of these results are doubtful; see the notes after them.", "values": {"mean_charges_e": null}, "structure": {"cell": {"a": 7.987, "c": 14.512}, "sites": [["La", "4c", 0, 0, 0], ["La", "16l", 0.1802, 0.6802, 0.1446], ["Zn", "4a", 0, 0, 0.25], ["Si", "8h", 0.3889, 0.8889, 0]], "relaxed_in": "r²SCAN", "starting_structure": "a calculated one from the Alexandria database"}, "ground_state": {"method": "r²SCAN", "program": "our DFT code", "energy_above_hull_meV_per_atom": 25, "magnetic_order": "ferromagnetic", "kind_of_order_is_decided_in_this_method": false}, "notes_on_the_results": {"notes": ["A run for this analysis departs from the ground state's: a moment differs by 0.47 μB. So one of the two isn't converged, or they are in different states. For that reason its figures, which follow, don't count as the crystal's values.", "Bader charges, in e, as each element's mean: La +0.98, Zn −1.70 and Si −1.60.", "Where an element's atoms differ, their charges by site are: La1 +1.05 and La2 +0.96.", "The atoms' regions have mean volumes, in Å³, of: La 28.0, Zn 33.3 and Si 29.0.", "The remaining notes are on the crystal's structure and ground state.", "The magnetic order is undecided, since the lowest states are too close to rank with confidence. DFT often gives a metal weak moments that the real one lacks, so this one's may not be real."]}, "run_times": {"this_property": ["Our DFT code, r²SCAN single point with Bader charges, 2 runs (16 atoms, 200 k-points, spin-polarised): 62 to 78 s each on 16 vCPUs (AMD EPYC)."]}}